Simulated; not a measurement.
{"material": "amorphous SiO₂/largely crystalline HfO₂ with an oxide layer of 50% Al and 50% Ta, at 10.9×10¹⁴ cations/cm²", "family": "thinner and thicker dipole layers between amorphous silica and largely crystalline hafnia", "design": {"dopant": "Ta", "codopant": "Al", "share": 50, "cations": 12}, "added_cations_1e14_per_cm2": {"Al": 5.44, "Ta": 5.44}, "method": "Learned potentials made this structure. NEP89 quenched the two films, and PET-MAD relaxed them, and then, with every mass set to 25 u, melted the middle of the stack at 5000 K, held it at 3200 K for 4.5 ps, cooled it to 1400 K in 9 ps and then to 100 K, and relaxed it. r²SCAN at 500 eV (PAW, Γ point, dipole correction) then relaxed it for up to 12 steps, towards 0.12 eV/Å. Atoms tagged 0 stayed where the potentials put them, and those tagged 2 moved as one body. The undoped stacks' and crystalline oxides' values were calculated beforehand in the DFT code, with the same PAW files. A threshold shift is the vacuum step of a blank, which is the same stack with a layer of HfO₂, less this stack's. The blank's layer has as many cations as this one. What HSE06 adds to the blank is taken from a blank with eight. No cell was tested for whether bonds still join the silica to the hafnia.", "check_against_measurements": "At this dose the method failed its check. With La, Al and Y, mean shifts from the blank were 0.37 V off, where predicting no shift gives 0.29, though the three came out in the measured order. From the stack with no layer, which wasn't the check's zero, they were 0.20 V off. The measured values were interpolated or scaled from other doses, and the other elements and quantities are unchecked at this one. Measured with Al alone, in other stacks: +40 mV for each 10¹⁴/cm² (Suarez-Segovia et al., IEEE Electron Device Letters), and +0.12 V for 0.56 nm of its oxide (Zheng et al., IEEE Transactions on Electron Devices, 2022). Measured with Ta alone, in other stacks: about +0.1 V from a cap of unknown dose (Sato et al., VLSI Symposium 2008).", "limits": "There is no silicon channel, gate metal or fixed charge, and the layer was put at the interface by hand. The potentials have no explicit long-range electrostatics. PET-MAD's energies favour large dipoles more than r²SCAN's do, so it probably exaggerates differences between layers. The slab's free faces can set its gap. The melt's height is fixed by an assumed volume for each oxide, which the added thickness mostly repeats.", "note": "This is one small glass. Its step scatters from glass to glass by 0.6 to 1.2 V, depending on the layer, so only the mean of many is a prediction. A state's shares are as the DFT code divides it among the atoms, and another division would give other shares.", "zero_of_the_shifts": "The blank only adds HfO₂ to HfO₂, which should shift nothing, yet its vacuum step lies 0.41 ± 0.05 V from that of the stack with no layer, for an unknown cause. So the zero of these shifts is unsure by about that much, and those from the blank were mostly more negative than the measured ones.", "threshold_shift_of_all_cells_V": {"mean": 0.024, "standard_error": 0.073, "cells": 128, "mean_from_the_stack_with_no_layer": 0.434}, "r2SCAN": {"vacuum_step_hafnia_less_silica_eV": -1.148, "slab_gap_eV": 3.766, "highest_filled_state_shares": {"O": 0.95, "Si": 0.02, "Hf": 0.0, "Al": 0.02, "Ta": 0.0}, "lowest_empty_state_shares": {"O": 0.35, "Si": 0.01, "Hf": 0.09, "Al": 0.0, "Ta": 0.55}, "threshold_shift_V": -0.377, "largest_force_left_eV_per_angstrom": 0.115, "dopants": {"Al": {"effective_coordination_number": 4.02, "oxygen_bond_angstrom": 1.787, "share_of_its_oxygens_on_Si": 0.33, "share_of_its_oxygens_on_Hf": 0.58}, "Ta": {"effective_coordination_number": 4.85, "oxygen_bond_angstrom": 1.926, "share_of_its_oxygens_on_Si": 0.04, "share_of_its_oxygens_on_Hf": 0.8}}, "Si_O_Si_bridges": 43, "oxygens_on_one_Si": 10, "O_O_bonds": 0}, "structure_from_the_learned_potentials": {"cell_angstrom": [10.5, 10.5, 31.0], "elements": "O O Si Si O O O O O Si O O O Si Si Si O O Si O Si O O Si O Si O Si O O O O O O O Si Si O Si O Si Si Si O O O Si Si O Si O O O O Si O O Si O O O O O O Si O O O O O Si O Hf O O O O Hf Hf Hf O O O O O Hf O Hf O Hf O O O O Hf Hf O O Hf O O O Hf Hf Hf O O O O Hf O O Hf O O Hf Hf O O O O O O O O Hf O Hf O O O O Hf O O O Hf Hf O Hf O O Hf O O Al O Ta O O Al O Al Ta Ta Al Al O O O O O O O Ta Ta O O O O O O O O O O O O Ta Al", "tags": "010111000101001111101011001110110110000000100001010000011011101101010011221212221111212121112222121211121222112221121122122111121112122122211212111111111111111111111111111111111111", "positions_angstrom": [[4.548, 9.423, 6.528], [9.967, 3.562, 9.468], [1.286, 8.733, 9.137], [0.759, 2.693, 9.876], [0.105, 4.451, 14.594], [3.266, 0.883, 10.651], [8.358, 1.677, 8.698], [8.595, 7.397, 7.992], [8.01, 4.345, 7.803], [4.457, 6.551, 10.53], [7.079, 8.586, 6.038], [5.847, 4.744, 16.755], [4.397, 6.359, 8.915], [4.321, 5.8, 7.418], [5.541, 8.488, 12.539], [4.35, 3.347, 12.541], [8.866, 8.57, 10.354], [9.066, 3.42, 11.776], [9.251, 5.016, 11.642], [0.946, 1.65, 8.68], [9.339, 7.294, 9.478], [2.76, 8.645, 8.45], [5.877, 1.277, 9.913], [10.039, 5.75, 15.397], [8.089, 6.135, 5.812], [7.242, 4.876, 6.459], [7.024, 9.017, 12.159], [4.369, 1.879, 10.011], [8.517, 5.539, 16.11], [6.336, 0.711, 5.556], [4.665, 8.046, 11.171], [3.048, 5.948, 11.181], [6.229, 2.314, 7.596], [10.06, 7.092, 14.57], [0.406, 5.762, 16.787], [0.662, 1.818, 7.069], [0.393, 9.435, 6.462], [3.767, 2.085, 8.53], [6.037, 2.273, 5.998], [2.039, 2.406, 6.494], [8.977, 3.139, 8.267], [6.831, 1.205, 8.596], [1.887, 0.352, 11.297], [0.237, 0.528, 6.163], [6.647, 10.227, 7.975], [4.456, 2.57, 5.857], [3.451, 2.866, 7.113], [8.565, 9.407, 11.75], [1.895, 8.942, 6.02], [1.95, 4.814, 11.546], [9.952, 2.892, 6.984], [6.951, 3.549, 5.486], [3.434, 4.455, 7.395], [9.718, 8.455, 5.869], [8.378, 7.651, 6.404], [4.459, 3.228, 10.914], [1.869, 3.777, 10.275], [3.227, 8.516, 6.876], [0.681, 1.607, 11.15], [0.424, 5.249, 11.923], [4.7, 9.548, 13.414], [3.613, 6.975, 6.548], [5.445, 4.407, 13.115], [5.808, 5.761, 10.985], [6.135, 9.835, 6.478], [9.003, 5.909, 10.279], [0.512, 7.299, 9.314], [2.137, 0.15, 12.839], [0.296, 9.447, 8.075], [5.799, 5.492, 6.852], [6.342, 5.669, 12.525], [1.363, 9.564, 10.507], [1.384, 0.065, 23.984], [5.218, 8.819, 23.505], [6.348, 3.554, 21.861], [0.015, 0.069, 25.457], [8.95, 6.96, 21.611], [9.221, 1.814, 25.084], [1.383, 7.065, 23.983], [9.221, 8.813, 25.087], [6.328, 7.125, 21.938], [2.81, 1.409, 15.003], [3.762, 7.14, 21.413], [5.434, 0.466, 19.62], [5.264, 7.068, 25.463], [10.109, 5.257, 21.435], [8.075, 0.064, 25.512], [4.719, 5.297, 21.409], [2.495, 1.815, 23.7], [2.167, 7.014, 20.013], [3.876, 3.436, 21.755], [7.802, 6.712, 18.269], [0.016, 7.068, 25.457], [8.075, 3.565, 25.511], [3.968, 8.813, 25.088], [6.632, 7.065, 23.989], [3.02, 1.758, 20.104], [10.468, 5.321, 23.5], [1.136, 2.796, 14.496], [7.743, 1.815, 23.701], [5.313, 7.527, 17.372], [0.416, 2.194, 19.684], [2.886, 1.384, 16.961], [1.383, 3.565, 23.983], [4.94, 9.356, 18.292], [8.075, 7.064, 25.514], [5.264, 0.067, 25.461], [7.744, 5.316, 23.7], [1.209, 9.005, 15.578], [4.982, 1.755, 21.296], [7.746, 8.814, 23.701], [5.264, 3.567, 25.463], [3.967, 5.314, 25.089], [5.916, 5.736, 19.899], [1.093, 3.599, 21.766], [3.968, 1.814, 25.09], [7.466, 10.471, 19.944], [8.14, 1.895, 20.148], [10.469, 8.819, 23.5], [5.217, 5.32, 23.506], [0.931, 2.372, 16.484], [0.015, 3.566, 25.455], [2.823, 3.566, 25.511], [3.385, 9.906, 17.149], [0.845, 8.673, 19.727], [9.97, 1.79, 21.449], [9.036, 0.451, 18.026], [6.633, 0.064, 23.99], [6.43, 0.033, 21.819], [8.472, 8.629, 19.932], [3.834, 0.132, 21.922], [2.823, 0.064, 25.512], [10.131, 8.746, 21.295], [10.468, 1.82, 23.498], [2.497, 8.815, 23.697], [1.095, 0.106, 21.712], [9.22, 5.315, 25.085], [6.632, 3.565, 23.989], [5.217, 1.82, 23.505], [9.515, 5.394, 18.104], [1.037, 7.022, 21.81], [2.822, 7.065, 25.51], [4.855, 8.898, 21.475], [2.496, 5.315, 23.699], [6.863, 9.86, 17.817], [2.477, 3.407, 20.66], [2.372, 7.462, 18.009], [8.477, 9.299, 16.841], [9.03, 3.545, 21.779], [9.283, 3.441, 17.879], [10.287, 8.806, 14.415], [3.25, 3.308, 17.796], [7.561, 3.521, 20.58], [5.092, 3.32, 17.78], [6.719, 6.509, 16.749], [3.678, 0.461, 13.637], [2.541, 0.126, 20.68], [7.445, 8.01, 15.844], [6.035, 8.456, 19.873], [9.979, 8.381, 17.489], [5.822, 7.02, 13.302], [0.399, 5.731, 19.6], [2.977, 5.066, 20.134], [8.586, 0.51, 11.519], [7.39, 6.956, 20.332], [10.274, 1.841, 17.983], [3.4, 9.199, 19.885], [10.307, 1.768, 13.696], [9.078, 10.491, 21.421], [7.972, 5.542, 12.592], [8.373, 5.084, 20.034], [9.208, 9.991, 15.337], [1.276, 0.368, 17.945], [4.527, 1.908, 13.158], [5.02, 1.679, 16.96], [5.861, 3.107, 19.465], [9.736, 9.074, 12.802], [2.677, 3.878, 12.802], [1.386, 8.922, 17.424], [9.518, 1.791, 12.147]]}, "structure_after_r2SCAN": {"cell_angstrom": [10.5, 10.5, 31.0], "elements": "O O Si Si O O O O O Si O O O Si Si Si O O Si O Si O O Si O Si O Si O O O O O O O Si Si O Si O Si Si Si O O O Si Si O Si O O O O Si O O Si O O O O O O Si O O O O O Si O Hf O O O O Hf Hf Hf O O O O O Hf O Hf O Hf O O O O Hf Hf O O Hf O O O Hf Hf Hf O O O O Hf O O Hf O O Hf Hf O O O O O O O O Hf O Hf O O O O Hf O O O Hf Hf O Hf O O Hf O O Al O Ta O O Al O Al Ta Ta Al Al O O O O O O O Ta Ta O O O O O O O O O O O O Ta Al", "tags": "010111000101001111101011001110110110000000100001010000011011101101010011221212221111212121112222121211121222112221121122122111121112122122211212111111111111111111111111111111111111", "positions_angstrom": [[4.548, 9.423, 6.528], [9.961, 3.55, 9.475], [1.286, 8.733, 9.137], [0.751, 2.678, 9.887], [0.208, 4.188, 14.56], [3.285, 0.841, 10.626], [8.358, 1.677, 8.698], [8.595, 7.397, 7.992], [8.01, 4.345, 7.803], [4.468, 6.501, 10.528], [7.079, 8.586, 6.038], [5.867, 4.358, 16.61], [4.397, 6.359, 8.915], [4.321, 5.8, 7.418], [5.562, 8.409, 12.533], [4.354, 3.292, 12.548], [8.852, 8.536, 10.333], [9.136, 3.365, 11.802], [9.286, 4.969, 11.637], [0.946, 1.65, 8.68], [9.345, 7.265, 9.472], [2.76, 8.645, 8.45], [5.886, 1.27, 9.915], [10.071, 5.461, 15.35], [8.089, 6.135, 5.812], [7.242, 4.876, 6.459], [7.043, 8.944, 12.172], [4.374, 1.859, 10.002], [8.53, 5.196, 15.995], [6.336, 0.711, 5.556], [4.692, 7.991, 11.164], [3.074, 5.894, 11.197], [6.229, 2.314, 7.596], [10.09, 6.803, 14.519], [0.378, 5.444, 16.773], [0.662, 1.818, 7.069], [0.393, 9.435, 6.462], [3.767, 2.085, 8.53], [6.037, 2.273, 5.998], [2.039, 2.406, 6.494], [8.977, 3.139, 8.267], [6.831, 1.205, 8.596], [1.906, 0.344, 11.289], [0.237, 0.528, 6.163], [6.647, 10.227, 7.975], [4.456, 2.57, 5.857], [3.451, 2.866, 7.113], [8.585, 9.313, 11.759], [1.895, 8.942, 6.02], [1.973, 4.764, 11.571], [9.952, 2.892, 6.984], [6.951, 3.549, 5.486], [3.434, 4.455, 7.395], [9.718, 8.455, 5.869], [8.378, 7.651, 6.404], [4.466, 3.189, 10.923], [1.871, 3.745, 10.288], [3.227, 8.516, 6.876], [0.695, 1.582, 11.153], [0.449, 5.224, 11.928], [4.719, 9.462, 13.414], [3.613, 6.975, 6.548], [5.466, 4.344, 13.109], [5.818, 5.694, 10.958], [6.135, 9.835, 6.478], [9.028, 5.878, 10.281], [0.512, 7.299, 9.314], [2.163, 0.176, 12.836], [0.296, 9.447, 8.075], [5.799, 5.492, 6.852], [6.354, 5.595, 12.494], [1.362, 9.552, 10.517], [1.297, -0.396, 23.91], [5.132, 8.358, 23.43], [6.273, 3.088, 21.782], [-0.072, -0.392, 25.382], [8.858, 6.504, 21.539], [9.134, 1.354, 25.01], [1.296, 6.604, 23.908], [9.134, 8.352, 25.012], [6.24, 6.658, 21.86], [2.868, 1.191, 15.053], [3.672, 6.695, 21.33], [5.383, 0.046, 19.561], [5.177, 6.607, 25.388], [10.026, 4.805, 21.364], [7.989, -0.396, 25.438], [4.63, 4.848, 21.334], [2.409, 1.354, 23.626], [2.089, 6.56, 19.928], [3.798, 2.974, 21.657], [7.717, 6.272, 18.181], [-0.071, 6.607, 25.383], [7.988, 3.104, 25.437], [3.881, 8.352, 25.014], [6.545, 6.604, 23.915], [2.946, 1.304, 19.999], [10.382, 4.86, 23.425], [1.174, 2.501, 14.514], [7.657, 1.354, 23.626], [5.292, 7.145, 17.239], [0.35, 1.848, 19.618], [2.871, 1.055, 17.007], [1.296, 3.104, 23.909], [4.889, 8.932, 18.228], [7.988, 6.603, 25.439], [5.177, -0.394, 25.387], [7.658, 4.855, 23.625], [1.195, 8.706, 15.549], [4.909, 1.297, 21.237], [7.659, 8.353, 23.626], [5.177, 3.106, 25.389], [3.881, 4.853, 25.015], [5.811, 5.288, 19.818], [1.025, 3.14, 21.705], [3.882, 1.353, 25.015], [7.413, 10.034, 19.887], [8.106, 1.448, 20.101], [10.382, 8.358, 23.426], [5.131, 4.859, 23.431], [0.927, 2.031, 16.486], [-0.072, 3.105, 25.381], [2.736, 3.105, 25.437], [3.344, 9.565, 17.128], [0.782, 8.237, 19.646], [9.896, 1.352, 21.384], [8.99, 0.06, 17.998], [6.546, -0.397, 23.915], [6.357, -0.434, 21.749], [8.403, 8.177, 19.856], [3.755, -0.31, 21.857], [2.737, -0.396, 25.437], [10.054, 8.288, 21.216], [10.382, 1.359, 23.424], [2.41, 8.354, 23.622], [1.025, -0.337, 21.629], [9.133, 4.854, 25.011], [6.545, 3.104, 23.915], [5.13, 1.359, 23.431], [9.444, 4.988, 18.02], [0.949, 6.576, 21.73], [2.736, 6.604, 25.436], [4.772, 8.447, 21.405], [2.409, 4.854, 23.624], [6.816, 9.454, 17.776], [2.393, 2.95, 20.571], [2.367, 7.089, 17.946], [8.444, 8.954, 16.783], [8.947, 3.109, 21.712], [9.202, 3.042, 17.766], [10.273, 8.526, 14.393], [3.285, 2.972, 17.787], [7.48, 3.072, 20.49], [5.129, 2.968, 17.697], [6.698, 6.138, 16.609], [3.726, 0.382, 13.641], [2.473, -0.314, 20.606], [7.463, 7.655, 15.76], [5.956, 8.004, 19.8], [9.939, 8.021, 17.406], [5.833, 6.936, 13.279], [0.317, 5.294, 19.525], [2.877, 4.622, 20.079], [8.634, 0.416, 11.549], [7.305, 6.505, 20.257], [10.214, 1.461, 17.93], [3.347, 8.781, 19.815], [10.284, 1.56, 13.72], [9.015, 10.035, 21.357], [7.978, 5.462, 12.567], [8.292, 4.648, 19.952], [9.188, 9.7, 15.311], [1.218, -0.006, 17.924], [4.532, 1.859, 13.182], [5.012, 1.319, 16.909], [5.935, 2.69, 19.351], [9.739, 8.874, 12.788], [2.703, 3.809, 12.797], [1.362, 8.558, 17.394], [9.528, 1.721, 12.171]]}, "run_times": ["melt and quench of 2 cells with the learned potential PET-MAD, 64 runs (180 atoms): 3,320 to 6,117 s each on 4 vCPUs (AMD EPYC, Intel Xeon).", "r²SCAN relaxation, 128 runs (180 atoms): 128 to 906 s each on 16 vCPUs (AMD EPYC, Intel Xeon).", "HSE06 single point, 4 runs (180 atoms): 454 to 671 s each on 16 vCPUs (AMD EPYC)."]}